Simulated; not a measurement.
{"title": "H₂O breaking the Si–Si chain bond of (*Si)(*SiH)₂Si(OH), with a second H₂O as the proton's relay, on Si(110), with one H on each top Si atom", "sort": "cleavage of a chain bond", "process": "chemical etching, by neutral molecules or atoms in a vacuum, with no ions, light or solvent", "equation": "(*Si)(*SiH)₂Si(OH) + H₂O(g) + H₂O(g) → (*Si)(*SiH)Si(OH)₂ + *SiH₂ + H₂O(g)", "notation": "A star marks an atom that is bound to the rest of the solid, a dot a dangling bond, and (g) one molecule or atom in the gas.", "surface": "Si(110), with one H on each top Si atom. On the reacting Si atom, OH took the place of H.", "molecules": ["H₂O, water"], "series": [{"series": "A molecule breaks one of a surface atom's bonds (the etchant: H₂O; the surface: Si(110), with one H on each top Si atom; the site: 1; the bond: to *SiH (a chain bond); the atom's end groups: (OH); the atom's bonds to the solid: 3)", "what_changes": "the proton's relay", "here": "H₂O"}, {"series": "A molecule breaks one of a surface atom's bonds (the etchant: H₂O; the proton's relay: H₂O; the surface: Si(110), with one H on each top Si atom; the site: 1; the atom's end groups: (OH); the atom's bonds to the solid: 3; the kind of bond: one to the solid)", "what_changes": "the bond", "here": "to *SiH (a chain bond)"}, {"series": "A molecule breaks one of a surface atom's bonds (the etchant: H₂O; the proton's relay: H₂O; the surface: Si(110), with one H on each top Si atom; the site: 1; the bond: to *SiH (a chain bond); the atom's bonds to the solid: 3)", "what_changes": "the atom's end groups", "here": "(OH)"}, {"series": "A molecule breaks one of a surface atom's bonds (the etchant: H₂O; the proton's relay: H₂O; the atom's end groups: (OH); the atom's bonds to the solid: 3; the kind of bond: one to the solid)", "what_changes": "the surface and its site, and where an atom has unlike bonds the one that breaks", "here": "Si(110), with one H on each top Si atom; site 1; (*Si)(*SiH)₂Si(OH); bond to *SiH (a chain bond)"}, {"series": "A molecule breaks one of a surface atom's bonds (the etchant: H₂O; the proton's relay: H₂O; the surface: Si(110), with one H on each top Si atom; the site: 1; the atom's end groups at first: (OH); the kind of bond: one to the solid; the earlier steps' gas: H₂O)", "what_changes": "the number of earlier steps on that atom, and where an atom has unlike bonds the one that breaks", "here": "0, (*Si)(*SiH)₂Si(OH), bond to *SiH (a chain bond)"}], "method": {"slab": "The slab was cut from the bulk crystal, with 5 atomic layers and an H-capped back. The lowest layer and its H are held. For this record DFT relaxed all but the 24 held atoms of the slab's 85 (Si₆₀H₂₄O), in a periodic cell of 11.53 by 10.87 Å at 90° (1.25 nm²) that is 27.5 Å high. The cell's sides and the held atoms' places were set beforehand, with our DFT code, another plane-wave PAW code.", "dft": "Plane-wave PAW DFT in VASP 6.6.1, with a cutoff of 500 eV, a 2×2 mesh of k-points shifted from Γ by 0.5 and 0.5 of a step, Gaussian smearing of 0.01 eV and a dipole correction. Each gas is one molecule in a box, at the same cutoff. The PAW datasets are VASP's H_GW, O_GW_new and Si, whose projectors are applied in real space on slabs. Structures were converged on r²SCAN+rVV10's own forces, to 0.03 eV/Å unless a doubt says otherwise, by our optimiser, in which a learned potential only chooses the next point. Each energy is then a single point from a fresh start, with its total moment held at a whole number. Where a closed shell on a slab had orbitals that polarise easily, or a narrow gap, a start with opposed moments was tried too, and a triplet if that won, if the gap was narrow or, in r²SCAN+rVV10, if one atom had filled and empty levels close together. A molecule with a small gap was tried at other total moments. Other methods began from r²SCAN+rVV10's moments, and on a slab kept an open shell's total. The lowest state is given, and that search can miss a lower one. The values in HSE06-D3(BJ), rev-vdW-DF2 and RPBE are such single points on r²SCAN+rVV10's structures, and not those methods' own minima or saddles. RPBE has no dispersion term, so can put a state that dispersion binds, as it does a large adsorbed molecule, far too high. Short launches in RPBE start each run, seed its spins, and print the charges of r²SCAN+rVV10's orbitals, which they then hold still. Their energies and forces, of which VASP can warn, aren't used. HSE06's exact exchange is on VASP's coarser grid (PRECFOCK = Fast), which by an estimate puts about 1% of such cases off by 0.02 to 0.05 eV, or over 10% of a small value.", "search": "Paths were searched with the potential PET-MAD (PET-MAD-S 1.6, learned from r²SCAN without spin), with D3(BJ) added. From 2 choices of reacting atoms it relaxed 210 poses with the bonds half made, tried to climb from 21 of them to saddles, and drove the bonds from 16 other starts, and found 8 paths, repeats included. 5 of the lowest paths were then tried in DFT. The record gives one that runs downhill from the gas if there is one, and otherwise the lowest, preferring those without side reactions. Each saddle has a negative curvature in DFT, and was followed down on both sides. A lower path, or another reaction altogether, may exist. Any barrier between the gas and the path's start wasn't searched for in DFT. Beside those counts, a second search from 34 new starts, with another learned potential, offered DFT two further paths. The lowest product was also sought by a second search, from new starts. Adsorbed forms were then sought again, by 236 relaxations on PET-MAD, this time also keeping those in which a proton passes to a base. DFT relaxed none of the new forms.", "clusters": "A value “on a cluster” is the slab's in HSE06-D3(BJ), plus the named method's less HSE06-D3(BJ)'s on H18O3Si6, which is cut from each structure around the reacting atoms, with H on its 10 cut bonds. A gas is its own cluster. Those runs are PySCF's, all-electron and scalar-relativistic (X2C), with density fitting and no counterpoise correction. The functionals are in x2c-TZVPPall with added diffuse functions, and the VV10 and rVV10 terms are evaluated on densities that were converged without them. CCSD(T) is on restricted Hartree–Fock orbitals in x2c-TZVPPall, with a frozen core, and without the empty natural orbitals that MP2 and HSE06 hardly fill. MP2 adds those orbitals and the step to x2c-QZVPPall with diffuse functions, without extrapolating. Whatever the cluster leaves out, such as most of a molecule's binding by dispersion, stays the hybrid's. As a test of the cut, the change from r²SCAN+rVV10 to HSE06-D3(BJ) in the barrier differs by 0.00 eV between cluster and slab, or 0% of that value. In six steps of deposition, ωB97M-V's values on a cluster lay a mean 0.07 eV (6%) from its values on the whole slab in our DFT code, mostly binding more, and 0.19 eV (25%) for one adsorption.", "zero_point_terms": "They are harmonic, from the vibrations of 17 atoms at and around the reacting bonds, with all the others held. DFT's are from central differences of 0.03 Å, which soften the turning of an X–H, so that a free H₂'s or HF's reads up to about 200i cm⁻¹. "}, "known_errors": ["Where 17 saddles from the same search were set against experiments, mostly for small molecules on silicon and metals, r²SCAN+rVV10's energy from the gas was off by 0.38 eV on average (70% of their mean size), and too low in 16. Against seven measured activation energies of eliminations from silanes, halodisilanes and germanes in the gas, r²SCAN+rVV10 with zero-point terms was off by 0.18 eV on average (8%), and missed our mark on the changes between like reactions (0.28 eV off, or about 100% of their mean size). On those molecules ωB97M-V (7%) and CCSD(T) (5%) met our marks. The highest step of one atom's removal didn't predict the measured activation energies of eight whole etches of Si and SiO₂, and missed our mark. Three of those, all by halogens or their atoms, had a stage for which no path to a stable product was found, and the other five were off by 0.8 eV on average (about 80%). These checks, and any counts of repeated searches, are from calculations in our DFT code, another code. The quickest 26 of 28 steps that were searched afresh in both codes had the same sort of outcome, though in one a search found only a part of the path. Their r²SCAN+rVV10 barriers and other energies differed by a mean 0.018 eV (under 2%), and by at most 0.05 eV but for two reaction energies (0.13 and 0.28 eV), whose searches probably found different products. The other 2 weren't compared.", "In a random 44 steps with a whole barrier, a harder search from another seed moved that by a mean 0.04 eV (3%), and lowered no highest saddle by over 0.05 eV, but in two it found only a barrier 0.3 or 0.5 eV (5 or 48%) higher. Of eight with a partial or stray path, it lowered one by 1.05 eV (75% of those barriers' mean). Of 11 with no barrier, it gave a saddle in one. ", "Energies are electronic ones, extrapolated to no smearing, with no zero-point, thermal or entropy terms and no spin–orbit coupling. They hold for this slab and coverage, and the slab's size wasn't varied for this case.", "A lower adsorbed form may still lie nearby. "], "doubts": ["Some of these results are doubtful; see the notes after them."], "reacting_bonds": {"mechanism_searched": "The reacting Si atom gains OH, and the Si atom from which it parts gains H. The proton goes by way of a second H₂O, which takes it and gives up one of its own.", "site_and_mechanism": "by a relay", "bonds_to_form": ["Si49–O86", "O89–H87", "Si56–H90"], "bonds_to_break": ["O86–H87", "O89–H90", "Si49–Si56"]}, "outcome": "One saddle was found on the path.", "values": [{"quantity": "barrier", "definition": "The energy of the saddle less that of the adsorbed complex. The path itself starts 0.33 eV above the latter, and no barrier between those two was calculated.", "eV": {"r²SCAN+rVV10": 2.31, "CCSD(T) on a cluster": 2.67, "HSE06-D3(BJ)": 2.47, "rev-vdW-DF2": 2.26, "RPBE": 2.82, "ωB97M-V on a cluster": 2.52}, "agreement": "The slab's 3 methods with dispersion span 0.21 eV, or 9% of r²SCAN+rVV10's value.", "zero_point_term_to_add_eV": {"r²SCAN+rVV10": -0.12}}, {"quantity": "saddle's energy from the gas", "definition": "The energy of the saddle less that of the reactants apart. It's negative where the saddle lies below the gas's level.", "eV": {"r²SCAN+rVV10": 1.44, "CCSD(T) on a cluster": 1.95, "HSE06-D3(BJ)": 1.67, "rev-vdW-DF2": 1.46, "RPBE": 2.47, "ωB97M-V on a cluster": 1.77}, "agreement": "The slab's 3 methods with dispersion agree on the sign, and span 0.23 eV, or 16% of r²SCAN+rVV10's value. RPBE, without dispersion, has the same sign as r²SCAN+rVV10.", "zero_point_term_to_add_eV": {"r²SCAN+rVV10": 0.07}}, {"quantity": "reverse barrier", "definition": "The energy of the saddle less that of the path's end.", "eV": {"r²SCAN+rVV10": 1.56, "CCSD(T) on a cluster": 1.98, "HSE06-D3(BJ)": 1.64, "rev-vdW-DF2": 1.45, "RPBE": 1.63, "ωB97M-V on a cluster": 1.91}, "agreement": "The slab's 3 methods with dispersion span 0.19 eV, or 12% of r²SCAN+rVV10's value.", "zero_point_term_to_add_eV": {"r²SCAN+rVV10": -0.03}}, {"quantity": "adsorption energy", "definition": "The energy of the adsorbed complex less that of the reactants apart. It's negative where the gas binds, before it reacts. Only places near the reacting sites were searched.", "eV": {"r²SCAN+rVV10": -0.87, "CCSD(T) on a cluster": -0.72, "HSE06-D3(BJ)": -0.8, "rev-vdW-DF2": -0.8, "RPBE": -0.35, "ωB97M-V on a cluster": -0.76}, "agreement": "The slab's 3 methods with dispersion agree on the sign, and span 0.07 eV, or 8% of r²SCAN+rVV10's value. RPBE, without dispersion, has the same sign as r²SCAN+rVV10.", "zero_point_term_to_add_eV": {"r²SCAN+rVV10": 0.19}}, {"quantity": "reaction energy", "definition": "The energy of the products apart less that of the reactants apart. It's negative where the step releases energy. The surface after was relaxed from this path's end, and may not be in its lowest form.", "eV": {"r²SCAN+rVV10": 0.1, "CCSD(T) on a cluster": 0.14, "HSE06-D3(BJ)": 0.23, "rev-vdW-DF2": 0.21, "RPBE": 0.84, "ωB97M-V on a cluster": 0.04}, "agreement": "The slab's 3 methods with dispersion agree on the sign, and span 0.13 eV. RPBE, without dispersion, has the same sign as r²SCAN+rVV10.", "zero_point_term_to_add_eV": {"r²SCAN+rVV10": 0.05}}, {"quantity": "reaction energy before anything leaves", "definition": "The energy of the path's end less that of the reactants apart.", "eV": {"r²SCAN+rVV10": -0.11, "CCSD(T) on a cluster": -0.03, "HSE06-D3(BJ)": 0.03, "rev-vdW-DF2": 0.01, "RPBE": 0.84, "ωB97M-V on a cluster": -0.15}, "agreement": "The slab's 3 methods with dispersion lie on both sides of zero, and span 0.14 eV, or 127% of r²SCAN+rVV10's value. RPBE, without dispersion, has the opposite sign to r²SCAN+rVV10.", "zero_point_term_to_add_eV": {"r²SCAN+rVV10": 0.1}}, {"quantity": "desorption energy of what leaves", "definition": "The energy of the products apart less that of the path's end. It includes the surface's relaxation afterwards, and no barrier to it was searched for.", "eV": {"r²SCAN+rVV10": 0.22, "CCSD(T) on a cluster": 0.17, "HSE06-D3(BJ)": 0.2, "rev-vdW-DF2": 0.19, "RPBE": 0.0, "ωB97M-V on a cluster": 0.18}, "agreement": "The slab's 3 methods with dispersion agree on the sign, and span 0.03 eV, or 14% of r²SCAN+rVV10's value.", "zero_point_term_to_add_eV": {"r²SCAN+rVV10": -0.05}}], "rate_constants": {"about": "log₁₀ of rates in s⁻¹ over one saddle at one site, by harmonic transition-state theory. Each takes its method's energies, and r²SCAN+rVV10's quantum vibrations of the atoms that the zero-point terms cover, with those under 50 cm⁻¹ raised to that. The spread is that of the methods with dispersion. It isn't the whole error, since tunnelling, other paths, anharmonic motion and the other atoms' entropy are left out. None is given where a barrier is too low for the theory, or from a molecule that the method binds by under 3kT. They haven't been checked against measurements, and aren't rates of growth or etching.", "tables": [{"of": "From the adsorbed complex over the saddle. The molecule can desorb instead, so this doesn't rank gases by how readily they react.", "rates": [{"celsius": 25, "log10_per_second": {"r²SCAN+rVV10": -25.6, "CCSD(T) on a cluster": -31.7, "HSE06-D3(BJ)": -28.2, "rev-vdW-DF2": -24.8, "RPBE": -34.2, "ωB97M-V on a cluster": -29.2}, "spread_in_decades": 6.9}, {"celsius": 250, "log10_per_second": {"r²SCAN+rVV10": -10.0, "CCSD(T) on a cluster": -13.4, "HSE06-D3(BJ)": -11.5, "rev-vdW-DF2": -9.5, "RPBE": -14.9, "ωB97M-V on a cluster": -12.0}, "spread_in_decades": 3.9}, {"celsius": 600, "log10_per_second": {"r²SCAN+rVV10": -1.7, "CCSD(T) on a cluster": -3.8, "HSE06-D3(BJ)": -2.6, "rev-vdW-DF2": -1.4, "RPBE": null, "ωB97M-V on a cluster": -2.9}, "spread_in_decades": 2.4}]}, {"of": "Backwards from the path's end over the saddle. The molecule can desorb instead, so this doesn't rank gases by how readily they react.", "rates": [{"celsius": 25, "log10_per_second": {"r²SCAN+rVV10": -14.6, "CCSD(T) on a cluster": -21.7, "HSE06-D3(BJ)": -16.1, "rev-vdW-DF2": -12.9, "RPBE": null, "ωB97M-V on a cluster": -20.7}, "spread_in_decades": 8.8}, {"celsius": 250, "log10_per_second": {"r²SCAN+rVV10": -3.9, "CCSD(T) on a cluster": null, "HSE06-D3(BJ)": -4.7, "rev-vdW-DF2": -2.9, "RPBE": null, "ωB97M-V on a cluster": null}}]}]}, "notes": ["A separate search over sites and conformers found no product of this equation alone that lies more than 0.05 eV below this path's."], "states": {"about": "All of these are r²SCAN+rVV10's, unless a key names another method. An atom's number is its place in the cell, and a bonded neighbour is any atom within about 1.3 times the sum of the covalent radii, which at a saddle can be a mere contact. Energies count from the surface before the step, with any arriving gas far away. An imaginary wavenumber is from DFT's curvature along a direction that the optimiser's model gave, so its size is roughly a lower limit. Stiff vibrations are the harmonic ones above 1300 cm⁻¹, of the atoms around the reacting bonds alone. A slab's gap and edges are those of the whole thin slab at its k-points, surface states and underside included, so they aren't the material's own. Those points omit Γ, so they can overstate even the slab's gap, and serve only to compare states. Where a molecule has no bound empty level, its LUMO is a state of its box. The dipole is the whole cell's, and is positive where its positive end is on top. Bader's charges are left out where their basins were doubtful, and on a slab with covalent bonds between like atoms, where their signs can mislead. Hirshfeld's are on another scale, and are usually several times smaller. ", "in_order": [{"state": "the surface before the step", "is": "a minimum", "lengths_Å": {"Si49–Si56": 2.35}, "stiff_vibrations_per_cm": [2138, 2144, 2148, 3749], "bonded_neighbours_Å": {"Si49": "O84 1.66, Si58 2.35, Si56 2.35, Si46 2.35", "Si56": "H79 1.50, Si53 2.34, Si38 2.35, Si49 2.35"}, "hirshfeld_charges_e": {"Si49": 0.16, "Si56": 0.06}, "gap_eV": {"r²SCAN+rVV10": 2.07, "HSE06-D3(BJ)": 2.51}, "band_edges_from_the_vacuum_eV": {"r²SCAN+rVV10": {"highest_filled": -5.38, "lowest_empty": -3.31}, "HSE06-D3(BJ)": {"highest_filled": -5.63, "lowest_empty": -3.12}}, "dipole_e_Å": -0.05}, {"state": "the first arriving gas", "is": "a molecule of H₂O", "lengths_Å": {"O86–H87": 0.96}, "stiff_vibrations_per_cm": [1629, 3778, 3882], "bonded_neighbours_Å": {"O86": "H87 0.96, H88 0.96", "H87": "O86 0.96"}, "hirshfeld_charges_e": {"O86": -0.31, "H87": 0.15}, "homo_lumo_gap_eV": {"r²SCAN+rVV10": 7.19, "HSE06-D3(BJ)": 7.95}}, {"state": "the second arriving gas", "is": "a molecule of H₂O", "lengths_Å": {"O89–H90": 0.96}, "stiff_vibrations_per_cm": [1629, 3778, 3882], "bonded_neighbours_Å": {"O89": "H90 0.96, H91 0.96", "H90": "O89 0.96"}, "hirshfeld_charges_e": {"O89": -0.31, "H90": 0.15}, "homo_lumo_gap_eV": {"r²SCAN+rVV10": 7.19, "HSE06-D3(BJ)": 7.95}}, {"state": "the adsorbed complex", "is": "a minimum off the path, the lowest that was found with the gas whole, which may lie at another site", "energy_eV": -0.87, "lengths_Å": {"O89–H87": 1.85, "O86–H87": 0.98, "O89–H90": 0.96, "O86–H85": 1.7, "H91–O84": 2.01}, "bonded_neighbours_Å": {"O84": "H85 0.99, Si49 1.66", "H85": "O84 0.99", "O86": "H88 0.96, H87 0.98", "H87": "O86 0.98", "O89": "H90 0.96, H91 0.97", "H90": "O89 0.96", "H91": "O89 0.97"}, "hirshfeld_charges_e": {"O84": -0.28, "H85": 0.11, "O86": -0.25, "H87": 0.12, "O89": -0.26, "H90": 0.16, "H91": 0.12}, "gap_eV": {"r²SCAN+rVV10": 2.08, "HSE06-D3(BJ)": 2.51}, "dipole_e_Å": -0.02}, {"state": "the path's start", "is": "a minimum", "energy_eV": -0.53, "lengths_Å": {"Si49–O86": 3.21, "O89–H87": 1.93, "Si56–H90": 5.71, "O86–H87": 0.97, "O89–H90": 0.96, "Si49–Si56": 2.35}}, {"state": "the saddle", "is": "a saddle", "energy_eV": 1.44, "lengths_Å": {"Si49–O86": 1.73, "O89–H87": 1.03, "Si56–H90": 1.88, "O86–H87": 1.55, "O89–H90": 1.18, "Si49–Si56": 2.96}, "angles_deg": {"H87–O86–Si49": 103, "Si56–Si49–O86": 71, "O86–H87–O89": 149, "H90–O89–H87": 89, "O89–H90–Si56": 158, "Si49–Si56–H90": 64}, "imaginary_wavenumber_per_cm": 827, "bonded_neighbours_Å": {"Si49": "O84 1.69, O86 1.73, Si58 2.37, Si46 2.42", "Si56": "H79 1.52, H90 1.88, Si38 2.31, Si53 2.35", "O86": "H88 0.97, Si49 1.73", "H87": "O89 1.03", "O89": "H91 0.98, H87 1.03, H90 1.18", "H90": "O89 1.18, Si56 1.88"}, "hirshfeld_charges_e": {"Si49": 0.24, "Si56": -0.02, "O86": -0.24, "H87": 0.14, "O89": -0.13, "H90": 0.07}, "gap_eV": {"r²SCAN+rVV10": 1.98, "HSE06-D3(BJ)": 2.41}, "dipole_e_Å": 0.31}, {"state": "the path's end", "is": "a minimum", "energy_eV": -0.11, "lengths_Å": {"Si49–O86": 1.68, "O89–H87": 0.97, "Si56–H90": 1.5, "O86–H87": 2.06, "O89–H90": 3.88, "Si49–Si56": 3.21}, "bonded_neighbours_Å": {"Si49": "O84 1.66, O86 1.68, Si58 2.37, Si46 2.41", "Si56": "H79 1.48, H90 1.50, Si38 2.30, Si53 2.32", "O86": "H88 0.97, Si49 1.68", "H87": "O89 0.97", "O89": "H91 0.96, H87 0.97", "H90": "Si56 1.50"}, "hirshfeld_charges_e": {"Si49": 0.29, "Si56": 0.14, "O86": -0.25, "H87": 0.11, "O89": -0.31, "H90": -0.09}, "gap_eV": {"r²SCAN+rVV10": 2.05, "HSE06-D3(BJ)": 2.48}, "dipole_e_Å": -0.24}, {"state": "the surface after the step", "is": "a minimum", "lengths_Å": {"Si49–O86": 1.67, "Si56–H90": 1.5, "Si49–Si56": 3.17}, "stiff_vibrations_per_cm": [2077, 2142, 2171, 2202, 3761, 3782], "bonded_neighbours_Å": {"Si49": "O84 1.66, O86 1.67, Si58 2.37, Si46 2.41", "Si56": "H79 1.48, H90 1.50, Si38 2.30, Si53 2.33", "O86": "H88 0.96, Si49 1.67", "H90": "Si56 1.50"}, "hirshfeld_charges_e": {"Si49": 0.29, "Si56": 0.14, "O86": -0.27, "H90": -0.09}, "gap_eV": {"r²SCAN+rVV10": 2.04, "HSE06-D3(BJ)": 2.48}, "band_edges_from_the_vacuum_eV": {"r²SCAN+rVV10": {"highest_filled": -5.19, "lowest_empty": -3.15}, "HSE06-D3(BJ)": {"highest_filled": -5.43, "lowest_empty": -2.96}}, "dipole_e_Å": 0.07}, {"state": "the leaving gas", "is": "a molecule of H₂O", "lengths_Å": {"O89–H87": 0.96}, "stiff_vibrations_per_cm": [1635, 3781, 3883], "bonded_neighbours_Å": {"H87": "O89 0.96", "O89": "H91 0.96, H87 0.96"}, "hirshfeld_charges_e": {"H87": 0.15, "O89": -0.31}, "homo_lumo_gap_eV": {"r²SCAN+rVV10": 7.2, "HSE06-D3(BJ)": 7.96}}]}, "structures": {"about": "Positions in Å of the reacting groups and the atoms that hold them, with the vacuum along +z. The minima and saddles are r²SCAN+rVV10's. The slab is periodic in its plane, so two bonded atoms may be printed a cell apart.", "the path's start": "Si38 3.85 6.77 12.97; Si46 5.76 2.75 12.98; Si49 5.77 4.11 14.93; Si53 1.93 4.08 14.88; Si56 3.84 5.44 14.91; Si58 7.70 5.44 14.85; H79 3.76 6.37 16.07; O84 5.77 3.10 16.27; O86 5.65 5.55 17.80; H87 6.42 6.08 18.06; H88 5.93 4.63 17.85; O89 7.63 7.54 18.45; H90 7.05 8.27 18.68; H91 8.09 7.82 17.65", "the saddle": "Si38 3.82 6.84 12.87; Si46 5.74 2.74 13.10; Si49 6.07 3.78 15.26; Si53 2.02 4.12 14.83; Si56 3.81 5.64 14.84; Si58 7.72 5.45 14.90; H79 3.13 6.67 15.73; O84 7.02 2.64 16.04; O86 5.00 3.68 16.62; H87 5.27 5.00 17.40; H88 5.26 2.90 17.12; O89 5.35 6.03 17.39; H90 4.95 6.03 16.28; H91 6.30 6.24 17.29", "the path's end": "Si38 3.75 6.92 12.82; Si46 5.81 2.69 13.11; Si49 6.18 3.70 15.27; Si53 1.97 4.11 14.83; Si56 3.70 5.66 14.74; Si58 7.75 5.45 14.93; H79 3.80 6.48 15.97; O84 7.03 2.64 16.23; O86 4.89 3.82 16.33; H87 5.25 5.44 17.54; H88 4.99 3.18 17.05; O89 5.48 6.13 18.17; H90 5.06 5.09 14.46; H91 6.43 6.27 18.04"}, "notes_on_the_results": {"doubts": ["Another proposed path, which might be lower, came to nothing in DFT. It reacted in another way first."]}, "run_times": ["relaxations with the learned potential PET-MAD and D3(BJ) (85 atoms): 46 s on 8 vCPUs (AMD EPYC).", "search for the step's paths with the learned potential PET-MAD and D3(BJ) (91 atoms): 3,444 s on 16 vCPUs (AMD EPYC).", "starts for a second search with the learned potential PET-MAD and D3(BJ) (91 atoms): 207 s on 8 vCPUs (AMD EPYC).", "searches for saddles and their ends with a learned potential, and not DFT (91 atoms): 122 s on one shared H100.", "single points on a second search's paths with the learned potential PET-MAD and D3(BJ) (91 atoms): 176 s on 4 vCPUs (AMD EPYC).", "search for the lowest product with the learned potential PET-MAD and D3(BJ), 2 runs (88 to 91 atoms): 410 to 696 s each on 16 vCPUs (AMD EPYC).", "first guesses at the step's saddles with the learned potential PET-MAD and D3(BJ) (88 atoms): 163 s on 16 vCPUs (Intel Xeon).", "relaxations with a learned potential, and not DFT (88 atoms): 36 s on one shared H100.", "checks of the proposed structures with the learned potential PET-MAD and D3(BJ) (88 atoms): 20 s on 8 vCPUs (AMD EPYC).", "search for adsorbed complexes with the learned potential PET-MAD and D3(BJ), 2 runs (91 atoms): 421 to 532 s each on 16 vCPUs (Intel Xeon).", "single points of a molecule or a capped cluster in HSE06-D3(BJ), ωB97M-V, r²SCAN+rVV10, in a triple-zeta basis, in PySCF, 7 runs (3 to 27 atoms): 12 to 292 s each on 8 vCPUs (AMD EPYC, Intel Xeon).", "CCSD(T) of a molecule or a capped cluster in a triple-zeta basis, with MP2 in a quadruple-zeta one, in PySCF, 5 runs (21 to 27 atoms): 346 to 1,891 s each on 16 vCPUs (AMD EPYC).", "CCSD(T) of a molecule or a capped cluster in a triple-zeta basis, with MP2 in a quadruple-zeta one, in PySCF, 2 runs (3 atoms): 6 to 8 s each on 8 vCPUs (AMD EPYC)."]}